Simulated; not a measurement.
{"formula": "EuBiV2O8", "space_group": "I-4m2", "property": "refractive index and optical absorption", "method": {"name": "r²SCAN by independent particles, moved to HSE06's gap, without excitons, local fields, phonons or spin–orbit coupling", "program": "dft", "known_error": "We have no test on magnets, and in our tests on 54 other crystals with direct gaps over 1.2 eV, it missed the refractive index measured below the gap by 3% on average."}, "notes": ["Spin–orbit coupling, which is left out, splits a partly filled f shell, and may change the gap and this spectrum markedly.", "The onsets share the error of HSE06's gap. We have no test on trivalent europium, whose empty 4f level may set the gap, and in our tests on three chalcogenides of divalent europium, whose gaps start from 4f levels, HSE06 was 1 to 1.5 eV narrower than the measured gap.", "The remaining notes are on the crystal's structure and ground state.", "r²SCAN puts Eu's filled 4f levels too high, which narrows the gap of a compound of divalent Eu or closes it, and its volume can be 5% too small. It also binds trivalent Eu too weakly, by about 0.6 eV for each Eu atom beyond its usual error, in our test against measurement.", "Beside the open 4f shell of trivalent Ce, Eu or Yb, the gap in r²SCAN usually opens at the 4f levels, and was 4 to 8 times too narrow in our tests on five oxides.", "r²SCAN can choose the wrong magnetic order, or give one to a crystal that really has none."], "caution": "Some of these results are doubtful; see the notes after them.", "values": {"refractive_index_at_long_wavelengths": 2.07, "electronic_permittivity": 4.3, "refractive_index_at_589_nm": 2.14, "refractive_index_at_589_nm_by_polarisation": {"across c": 2.05, "along c": 2.31}, "birefringence_at_long_wavelengths": 0.221, "birefringence_at_589_nm": 0.273, "abbe_number": 15, "onset_of_direct_absorption_at_1_per_μm_eV": 2.84, "onset_above_band_gap_eV": 0.0, "onset_of_direct_absorption_at_10_per_μm_eV": 5.92, "direct_absorption_at_589_nm_per_μm": 0, "efficiency_of_an_ideal_solar_cell_0.5_μm_thick_by_direct_absorption_percent": 6.3}, "structure": {"cell": {"a": 7.284, "c": 6.401}, "sites": [["Eu", "2a", 0, 0, 0], ["Bi", "2c", 0, 0.5, 0.25], ["V", "2b", 0, 0, 0.5], ["V", "2d", 0, 0.5, 0.75], ["O", "8i", 0.1799, 0, 0.6714], ["O", "8i", 0.3185, 0, 0.0798]], "relaxed_in": "r²SCAN", "starting_structure": "a calculated one from the Materials Project"}, "ground_state": {"method": "r²SCAN", "program": "dft", "energy_above_hull_meV_per_atom": 2, "magnetic_order": "antiferromagnetic", "kind_of_order_is_decided_in_this_method": false}, "notes_on_the_results": {"notes": ["Every transition is moved up by 2.42 eV, which makes the least direct gap 2.84 eV, as in HSE06. That is also its band gap.", "The transition across r²SCAN's least direct gap is weak: its Kane energy 2|p|²/m is 0.01 eV, as a mean over polarisations (0.00 across c and 0.04 along c). No transition at that point up to 3.0 eV higher has a mean Kane energy of 1 eV.", "Some polarisation reaches 1 per μm at 2.84 eV, and at 3.03 eV all of them do, a spread of 0.19 eV. By axis, it is first reached at 2.98 eV across c and 2.84 eV along c.", "Up to 10 eV, the mean ε₂, smoothed by 0.1 eV, has peaks of 1.1 at 3.1 eV and 6.7 at 9.5 eV.", "Sunlight (AM1.5G) offers 2.8 mA/cm² above the band gap of 2.84 eV, of which a film 500 nm thick on a mirror, with no reflection at its front, absorbs 2.7. With only the radiative loss of a perfect absorber with that gap, a film's efficiency would be 6.3%. That is as uncertain as the absorption near the edge.", "The shift exceeds the gap that it corrects, so the strength of the absorption near the edge is uncertain. Where that absorption is strong, the index is uncertain too, even at long wavelengths. In a magnet one shift for all transitions is crude, and those within an ion's own shell, which colour many such crystals, are missing. With Bi, spin–orbit coupling could lower the edge by anything from almost nothing to about 1.2 eV, and no value from this spectrum is corrected for that. If p, d or f levels of Bi form a band edge, spin–orbit coupling mixes them, which can brighten a weak or forbidden transition, though not one that parity forbids, and can shrink the spread between polarisations. r²SCAN misplaces the f levels of Eu, so the transitions from or to them are unreliable.", "The order of its spins splits polarisations that the given structure makes alike, so the spread of the onsets is unsure, and the birefringence may owe something to that order.", "The remaining notes are on the crystal's structure and ground state.", "Its Eu has a moment of about 6 μB, which marks it as trivalent, or nearly so. The real trivalent ion has no moment in its ground state, since its orbital moment, which is left out here, cancels its spin. r²SCAN also puts its one empty majority-spin 4f level at or just above the Fermi level, which closes any real gap or makes it far too narrow.", "The magnetic order is undecided, since the states that were compared may fill their orbitals differently."]}, "run_times": {"this_property": ["HSE06 single point with band energies (24 atoms, 24 k-points, bands at 4 k-points, spin-polarised): 1.8 min on 16 vCPUs (Intel Xeon).", "r²SCAN single point with independent-particle optics (24 atoms, 108 k-points, 223 bands, k·p interpolation between the k-points, spin-polarised): 3.3 min on 16 vCPUs (Intel Xeon).", "r²SCAN single point with independent-particle optics (24 atoms, 108 k-points, 1 k-point for the optics, 72 empty bands, spin-polarised): 3.7 min on 16 vCPUs (Intel Xeon).", "Together these used 2.3 vCPU-hours."]}}